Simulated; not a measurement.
{"formula": "Eu2Co(SO4)2(TeO3)2", "space_group": "P-1", "property": "relaxed structure and formation energy", "method": {"name": "r²SCAN+U (U = 2.3 eV on Co)", "program": "dft", "known_error": "On oxides and halides with a U in our tests, it missed measured formation enthalpies by 0.03 eV per atom and volumes by 1% on average. Its competing phases and elements may have used any of our builds. Put on one zero, their energies agreed within 0.13 meV per atom in nine of ten, but about one magnetic run in fifty ended in another state."}, "notes": ["DFT took every step of the relaxation. No distortion of lower symmetry was looked for, except any that an order of spins or orbitals brings, so the crystal may be unstable against one.", "The values with spin–orbit coupling rest on a further run, with no atom moved and the spins started along c. All the others leave it out.", "The hull is built from a list of measured and predicted phases of these elements, in the same method. Most of those were relaxed by a learned potential and then loosely by DFT, which in a few left the potential's cell as it was.", "The energies of the metals with a U, and of O₂, F₂ and Cl₂, each have a shift that is fitted to measured formation enthalpies.", "The states at the Fermi level are averaged over about 0.1 eV.", "A label such as O1 counts that element's sites, in the structure's order.", "Our list of phases has no other structure of this formula, so none was compared.", "r²SCAN can make the volume of a compound of divalent Eu 5% too small. It also binds trivalent Eu too weakly, by about 0.6 eV for each Eu atom beyond its usual error, in our test against measurement.", "r²SCAN+U can choose the wrong magnetic order, or give one to a crystal that really has none."], "caution": "Some of these results are doubtful; see the notes after them.", "structure": {"cell": {"a": 5.275, "b": 7.947, "c": 8.207, "alpha": 63.31, "beta": 73.28, "gamma": 85.29}, "sites": [["Eu", "2i", 0.0793, 0.252, 0.5137], ["Co", "1a", 0, 0, 0], ["Te", "2i", 0.4872, 0.7291, 0.1559], ["S", "2i", 0.2385, 0.7524, 0.755], ["O", "2i", 0.1105, 0.5913, 0.7593], ["O", "2i", 0.1215, 0.7723, 0.9308], ["O", "2i", 0.1887, 0.9217, 0.5884], ["O", "2i", 0.251, 0.9242, 0.1588], ["O", "2i", 0.2633, 0.5635, 0.3922], ["O", "2i", 0.2746, 0.183, 0.7624], ["O", "2i", 0.4753, 0.2718, 0.2702]], "relaxed_in": "r²SCAN+U (U = 2.3 eV on Co)", "before_relaxation": {"source": "a calculated one from the Materials Project", "space_group": "P-1", "cell": {"a": 5.304, "b": 8.063, "c": 8.346, "alpha": 63.4, "beta": 73.81, "gamma": 86.4}, "sites": [["Eu", "2i", 0.091, 0.254, 0.5101], ["Co", "1a", 0, 0, 0], ["Te", "2i", 0.4795, 0.7348, 0.1457], ["S", "2i", 0.2295, 0.7542, 0.7555], ["O", "2i", 0.0926, 0.5937, 0.7658], ["O", "2i", 0.1227, 0.7768, 0.9297], ["O", "2i", 0.1816, 0.9218, 0.5914], ["O", "2i", 0.2474, 0.9323, 0.1476], ["O", "2i", 0.2672, 0.573, 0.3858], ["O", "2i", 0.2682, 0.1735, 0.7789], ["O", "2i", 0.485, 0.2717, 0.2704]]}}, "values": {"formation_energy_eV_per_atom": -1.971, "energy_above_hull_meV_per_atom": 0, "band_gap_eV": 0.0, "states_at_fermi_level_per_eV_per_atom": 0.34, "unenhanced_sommerfeld_coefficient_mJ_per_K2_per_mol_of_atoms": 0.8, "density_g_per_cm3": 5.12, "volume_Å3_per_atom": 14.0, "magnetic_order": "ferromagnetic", "kind_of_order_is_decided_in_this_method": false, "net_moment_μB_per_formula_unit": 15.0, "formation_energy_with_spin_orbit_eV_per_atom": -1.972, "band_gap_with_spin_orbit_eV": 0.0, "states_at_fermi_level_with_spin_orbit_per_eV_per_atom": 0.34, "dimensions_of_bonding": 3, "is_polar": false, "nearest_neighbours_Å": {"S–O": 1.47, "Te–O": 1.88, "Co–O": 1.99, "Eu–O": 2.37}, "neighbours": {"Eu": "8 O at 2.37 to 2.58 Å [distorted EuO₈ triangular dodecahedron]", "Co": "6 O (2 at 1.99, 2 at 2.05 and 2 at 2.13 Å) [CoO₆ octahedron, angles 87 to 93°]", "Te": "3 O (1 at 1.88, 1 at 1.89 and 1 at 1.91 Å) [TeO₃ trigonal pyramid]", "S": "4 O (2 at 1.47, 1 at 1.48 and 1 at 1.50 Å)", "O1 and O7": "1 S at 1.47 to 1.48 Å and 1 Eu at 2.40 to 2.48 Å", "O2": "1 S at 1.47 Å and 1 Co at 2.13 Å (S–O–Co 136°)", "O3": "1 S at 1.50 Å and 2 Eu at 2.47 and 2.58 Å", "O4 and O6": "1 Te at 1.89 to 1.91 Å, 1 Co at 1.99 to 2.05 Å (Te–O–Co 107 to 120°) and 1 Eu at 2.37 to 2.56 Å", "O5": "1 Te at 1.88 Å and 2 Eu at 2.38 and 2.41 Å"}, "shortest_distances_of_other_pairs_Å": {"Eu–Co": 3.48, "Eu–Eu": 3.88}, "lowest_mixture_of_other_formulas": [{"formula": "Eu2(SO4)3", "space_group": "C2/c", "share_of_atoms": 0.429, "formation_energy_eV_per_atom": -2.216, "structure_is_by_analogy": true}, {"formula": "Co2Te3O8", "space_group": "C2/c", "share_of_atoms": 0.309, "formation_energy_eV_per_atom": -1.256, "structure_is_from": "the Materials Project"}, {"formula": "EuSO4", "space_group": "Pnma", "share_of_atoms": 0.118, "formation_energy_eV_per_atom": -2.453, "structure_is_from": "the Materials Project"}, {"formula": "Eu2TeO6", "space_group": "P2_12_12_1", "share_of_atoms": 0.088, "formation_energy_eV_per_atom": -2.482, "structure_is_by_analogy": true}, {"formula": "Eu2Te5O13", "space_group": "P-1", "share_of_atoms": 0.056, "formation_energy_eV_per_atom": -1.767, "structure_is_by_analogy": true}], "energy_above_that_mixture_meV_per_atom": -26}, "notes_on_the_results": {"notes": ["Through its 8 O, Eu shares edges with 2 Eu, 1 Co, 1 Te and 1 S, and corners with 2 Te and 2 S. Through its 6 O, Co shares edges with 2 Eu, and corners with 4 Te and 2 S. Through its 3 O, Te shares an edge with 1 Eu, and corners with 2 Eu and 2 Co. Through its 4 O, S shares an edge with 1 Eu, and corners with 2 Eu and 1 Co.", "Started from a learned potential's guess instead, DFT relaxes the crystal into another form, which isn't clearly lower.", "The formation energy is relative to distorted bcc Eu (antiferromagnetic in r²SCAN), Co's fitted energy, trigonal Te, orthorhombic S₈ and O₂'s fitted energy.", "Its Eu has a moment of about 6 μB, which marks it as trivalent, or nearly so. The real trivalent ion has no moment in its ground state, since its orbital moment, which is left out here, cancels its spin. r²SCAN+U also puts its one empty majority-spin 4f level at or just above the Fermi level, which closes any real gap or makes it far too narrow.", "The magnetic order is undecided, since the lowest states are too close to rank with confidence.", "Occupations of the d shells' natural orbitals, out of 1 for each spin, with U = 2.3 eV on Co: Co, majority 1.00 × 3, 0.99, 0.89 and minority 1.00, 0.99, 0.17, 0.10, 0.05.", "The electrons with a U may settle in several states, and this is the lowest that a search found in this cell.", "Its Fermi level lies about 0.2 eV below a gap of about 2.9 eV, with 2 holes between them for every 21 atoms. r²SCAN puts europium's filled 4f states too high, which often closes a gap, and then makes its magnetic order unreliable. In that functional the crystal's electrons nearly fill whole bands, so the real one may well be a semiconductor."]}, "run_times": {"relaxation_and_ground_state": ["The learned potential PET-OMat, first guess at the structure, which DFT may not use (21 atoms): 14 s on 4 vCPUs (AMD EPYC).", "r²SCAN+U single point, 65 runs (spin-polarised): from 13 s (21 atoms, 36 k-points) to 8.4 min (42 atoms, 180 k-points) on 16 vCPUs (AMD EPYC), summing to 64 min.", "r²SCAN+U search for the lowest filling of the orbitals, 4 runs (21 atoms, 12 k-points, spin-polarised, light settings): 77 s to 13 min each on 4 vCPUs (AMD EPYC), summing to 29 min.", "r²SCAN+U relaxation, 3 runs (21 atoms, spin-polarised): from 43 s (60 k-points, 7 steps) to 2.1 min (160 k-points, 9 steps) on 16 vCPUs (AMD EPYC), summing to 4.7 min.", "r²SCAN+U single point with band energies, 3 runs (21 atoms, 360 k-points, spin-polarised): from 68 s (bands at 15 k-points) to 85 s (bands at 413 k-points) on 16 vCPUs (AMD EPYC), summing to 3.9 min.", "r²SCAN+U single point with density of states (21 atoms, 84 k-points, 672-point k-mesh for the density of states, spin-polarised): 56 s on 16 vCPUs (AMD EPYC).", "r²SCAN+U+SOC single point with density of states (21 atoms, 84 k-points, 672-point k-mesh for the density of states): 22 min on 16 vCPUs (AMD EPYC).", "Together these used 27 vCPU-hours."]}}